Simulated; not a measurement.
{"formula": "HfTe2", "space_group": "P-3m1", "property": "relaxed structure and ground state", "method": {"name": "r²SCAN+D4", "program": "dft", "in_general": "The crystal is relaxed with density functional theory in a plane-wave PAW code, using r²SCAN+D4, with spin. That is r²SCAN, a meta-GGA functional, with the D4 correction for dispersion forces. DFT starts from a learned potential's guess (PET-MAD or PET-OMat) where that lies near the starting structure, and from the starting structure too where the guess goes far. A few collinear magnetic orders are tried wherever a moment survives, and the relaxation keeps the starting symmetry unless such an order lowers it. All this is at 0 K, for perfectly ordered crystals, without zero-point energy, spin–orbit coupling or a Hubbard U. D4 adds an attraction between pairs of atoms, whose strength goes by their elements, their numbers of neighbours and their estimated charges, and a term for triples. For many elements the pairs' strength can change abruptly with the number of neighbours, which put steps of up to 40 meV per atom in the energies of their measured crystals as we scaled the cells. Such steps turned up with Be, Na, Mg, K, Ca, Cr, Mn, Fe, Co, Ni, Rb, Sr, Tc, Ru, Pd, In, Sn, Cs, Ba, Eu, Re, Os, Tl and Pb, though seldom with some of them. Smaller ones, of up to about 7 meV per atom, also turned up with some of the other elements, most often Mo and W."}, "values": {"volume_Å3_per_atom": 31.48, "density_g_per_cm3": 7.62, "formation_energy_eV_per_atom": -0.99, "band_gap_eV": 0.0, "magnetic_order": "none"}, "structure": {"cell": {"a": 3.992, "c": 6.844}, "sites": [["Hf", "1a", 0, 0, 0], ["Te", "2d", "1/3", "2/3", 0.254]], "relaxed_in": "r²SCAN+D4", "starting_structure": "a calculated one from the Materials Project", "before_relaxation": {"space_group": "P-3m1", "cell": {"a": 3.992, "c": 7.032}, "sites": [["Hf", "1a", 0, 0, 0], ["Te", "2d", "1/3", "2/3", 0.2473]]}}, "notes_on_the_results": {"notes": ["Relaxed HfTe₂: space group P-3m1, 3 atoms in the primitive cell, 31.48 Å³ per atom, 7.62 g/cm³", "Neighbours: Hf has 6 Te at 2.89 Å [HfTe₆ octahedron]. Te has 3 Hf at 2.89 Å. The shortest Hf–Hf distance is 3.99 Å.", "The strongest bonds, judged by their lengths, form layers, and the shortest contact between those is Te–Te at 4.08 Å.", "Formation energy: −0.990 eV per atom, from hcp Hf (space group P6_3/mmc) and trigonal Te (space group P3_121).", "Magnetism: no moments. No lower state came from starting with parallel spins.", "Band gap (r²SCAN+D4): none, as the valence and conduction bands overlap, by at least 0.15 eV. The density of states at the Fermi level, averaged over about 0.1 eV, is 0.10 per eV per atom."]}, "run_times": {"this_calculation": ["r²SCAN+D4 single point, 4 runs (3 atoms): from 4 s (144 k-points, spin-polarised) to 14 s (375 k-points, spin-polarised, light settings) on 4 vCPUs, summing to 27 s.", "r²SCAN+D4 relaxation, 2 runs (3 atoms): 10 s (450 k-points, 6 steps) and 12 s (2,890 k-points, 2 steps) on 4 vCPUs.", "r²SCAN+D4 single point with band energies (3 atoms, 576 k-points, bands at 320 k-points): 3 s on one H100 GPU.", "r²SCAN+D4 single point with band energies (3 atoms, 576 k-points, bands at 943 k-points): 7 s on 16 vCPUs (AMD EPYC).", "r²SCAN+D4 single point with band energies (3 atoms, 576 k-points, bands at 21 k-points): 4 s on 4 vCPUs (AMD EPYC 9R45).", "Together these used 5.4 vCPU-minutes and 3 s of an H100."]}}